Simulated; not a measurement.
{"formula": "Sr2Rh2Cu3", "space_group": "C2/m", "property": "orbital make-up of the electronic states", "method": {"name": "r²SCAN, with Löwdin's projections of the states", "program": "our DFT code", "known_error": "In our tests on 61 crystals, our DFT code and VASP agreed within 0.05 eV on a centre and 1 point on a share nine times in ten, but another choice of orbitals often changes a share by 10 to 60% of itself, and typically moves a centre by 0.1 eV, or by 0.3 for an early metal's d and 0.7 for a metal's p."}, "notes": ["Our DFT code projects the states on free atoms' orbitals, made orthogonal by Löwdin's method, and our own script averages over energy, so counts and shares are approximate.", "A shell's centre is the mean energy of the middle 80% of its filled states, over all its element's atoms, and its marks are the means around their 10% and 90% points. Its count includes its share of the bonds, so a formally empty shell has one too.", "Energies are from the Fermi level, and states are counted down to −12 eV. A shell may have gaps between its marks, so its centre is a mean and needn't be a level. Weight in a distant band can pull a mark far out, and the centre too.", "Densities of states are of both spins, and are converged to about 5%, except beside narrow peaks and in dips. Those at the Fermi level are averaged over about 0.1 eV, so beside a steep edge they take in its tail.", "The rest of the states lies in shells that aren't named, such as most elements' outer s, or in no orbital, as between the atoms. Most metals' empty p shells aren't projected on, so their neighbours' counts and shares take in part of that weight.", "The empty d shell of Sr is projected on for the shares, and not for the counts.", "The d shell of Sr is wide enough to take in part of the neighbours' states, so its weight at the Fermi level can be too high."], "values": {"filled_shells": {"Rh 4d": {"electrons_per_atom": 8.8, "centre_eV": -1.99, "lower_mark_eV": -3.9, "upper_mark_eV": -0.7}, "Cu 3d": {"electrons_per_atom": 9.8, "centre_eV": -2.73, "lower_mark_eV": -3.8, "upper_mark_eV": -1.4}}, "states_at_the_fermi_level_per_eV_per_atom": 0.36, "mean_states_per_eV_per_atom_in_ranges_from_the_fermi_level": {"−1.5 to 0 eV": 1.13, "−0.3 to 0 eV": 0.45, "0 to 0.3 eV": 0.29, "0 to 1.5 eV": 0.45}, "shares_at_the_fermi_level_percent": {"Rh 4d": 48, "Cu 3d": 17, "Sr 4d": 11, "the rest": 24}, "states_at_the_fermi_level_per_eV_per_atom_of_its_element": {"Sr 4d": 0.13, "Rh 4d": 0.61, "Cu 3d": 0.14}}, "structure": {"cell": {"a": 10.619, "b": 4.2, "c": 7.1, "beta": 118.68}, "sites": [["Sr", "4i", 0.3606, 0, 0.2347], ["Rh", "4i", 0.3788, 0, 0.7974], ["Cu", "2a", 0, 0, 0], ["Cu", "4i", 0.1673, 0, 0.4222]], "relaxed_in": "r²SCAN", "starting_structure": "a calculated one from the Alexandria database"}, "ground_state": {"method": "r²SCAN", "program": "our DFT code", "energy_above_hull_meV_per_atom": 32, "magnetic_order": "none"}, "notes_on_the_results": {"notes": ["Within 1.5 eV of the Fermi level the density of states, per eV and atom and averaged over about 0.1 eV, is highest (2.06) at the lower end of that range. Within 1.5 eV of the Fermi level it is lowest (0.27) at +0.20 eV."]}, "run_times": {"this_property": ["Our DFT code, r²SCAN single point with density of states, 2 runs (7 atoms, 10×10×10 k-mesh, 18×18×18 k-mesh for the density of states): 57 to 72 s each on 16 vCPUs (AMD EPYC).", "Of these, the runs added for the analysis of the shells (methods run: r²SCAN) used 19 vCPU-minutes.", "Of these, the runs added for the analysis of the Fermi level (methods run: r²SCAN) used 15 vCPU-minutes.", "A calculation may also rest on runs that weren't added for it."]}}